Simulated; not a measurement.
{"property": "migration barrier of a dopant or an impurity", "host": "AlN", "host_structure": "wurtzite", "guest": "Br", "defect": "interstitial Br", "charge": -1, "unpaired_electrons": 0, "choice_of_charge": "A rough first look in r²SCAN tried the charges +1 and −1. This one was taken as the lowest of those over part of the gap. It needn't be the stable one at a given Fermi level.", "definition": "The highest point of the lowest path that was found on which the guest can travel without end in at least one direction, counted from the defect's lowest form (a form is a relaxed local minimum), at a fixed charge and spin. As for diffusion in equilibrium, the path needn't pass through that form, though a guest that starts there has to get out of it first. The guest may take a host atom's site while that atom stays beside it (within 3.3 Å for the lowest form, unless the path has a lower one, and about 4.7 Å on the way, or 0.3 Å more in the larger cell). It leaves out the energy to form the defect, and any trapping at others.", "method": "Plane-wave PAW DFT in our DFT code, on the host's r²SCAN lattice, with the supercell fixed and all atoms free. Forms were relaxed from many starts and joined by climbing-image elastic bands, in r²SCAN at 420 eV, in 96 sites with one mean-value k-point. The search then went on from its low forms and hops in 300 sites with the Γ point. In all it took 102 relaxations and 71 bands in r²SCAN. r²SCAN's barrier is from single points on the deciding structures, at 520 eV with one mean-value k-point. HSE06's adds to each of those the change from r²SCAN to HSE06 in the 96-site cell, where both relaxed the forms and the bands. HSE06 had no search of its own. The barrier has no spin polarisation. Single points at 420 eV, with the searches' k-points, then tested the lowest form and the highest saddle against r²SCAN's triplet and, if that lay under 2.5 eV above, against a start with opposite spins. Warnings about magnetism can come from those. A charged cell has a uniform background, and no correction, which would nearly cancel in a barrier. There is no zero-point, thermal, spin–orbit or added dispersion term.", "known_errors": "Against measured barriers of interstitials, r²SCAN missed 13 in covalent semiconductors, mostly silicon, by 0.11 eV on average (at worst 0.75 too low); 5 of H, Li and He in TiO₂, SnO₂ and In₂O₃ by 0.42 eV on average (at worst 1.15 too low); and 10 loosely measured ones, most in nitrides, by 0.43 eV on average (at worst 1.15 too low). HSE06 did about as well. None was of a halogen or in HfO₂, ZrO₂ or Al₂O₃, and a measured barrier can include trapping or be along a harder direction. The search can miss a lower form or path. A second one, with other random starts and twice the effort, moved 3 of 97 barriers by over 0.1 eV. VASP, on the same structures, came within 0.02 eV of 18 r²SCAN barriers of closed-shell defects in hosts with a gap, on average, and 0.11 at worst.", "doubts": ["Some of these results are doubtful; see the notes after them."], "migration_barrier_eV": {"r2SCAN": 1.24, "HSE06": 1.22}, "r2SCAN_barrier_is_for_travel": "within the (0 0 1) plane", "directions": {"about": "These are r²SCAN's as relaxed, and those by extent count from form A. Directions and planes are in the conventional cell, and stand for their equivalents, which together may span more dimensions than one path does. All but the lowest had a lighter search, and so are upper bounds.", "r2SCAN_barriers_by_extent_of_travel_eV": {"within the (0 0 1) plane": 1.22, "in all three dimensions": 2.02}}, "path": {"about": "Structures and energies here are r²SCAN's as relaxed, before the final single points, and energies count from form A. A letter stands for all of a form's copies by symmetry, and a hop may be taken either way. Up to five of the lowest forms are listed, with those on the path. Other atoms than those named may lie well off their sites.", "forms": {"A": {"r2SCAN_energy_eV": 0.0, "is": "Br 0.9 Å from a site of N, with a displaced N atom 2.3 Å from it. Nearest to the guest are 1 Al at 2.11 Å, 1 N at 2.26 Å and 3 Al at 2.54 Å."}, "B": {"r2SCAN_energy_eV": 0.77, "is": "Br 0.5 Å from a site of N, with a displaced N atom 2.5 Å from it. Nearest to the guest are 2 Al at 2.28 Å, 1 N at 2.49 Å, 2 Al at 2.55 Å and 1 N at 2.82 Å."}, "C": {"r2SCAN_energy_eV": 0.84, "is": "Br 0.7 Å from a site of N, with a displaced N atom 2.4 Å from it. Nearest to the guest are 1 Al at 2.14 Å, 1 N at 2.37 Å and 3 Al at 2.42 to 2.43 Å."}, "D": {"r2SCAN_energy_eV": 1.19, "is": "Br between the sites. Nearest to the guest are 3 Al at 2.29 to 2.30 Å, 3 N at 2.50 to 2.53 Å, 1 Al at 2.61 Å, 3 N at 2.75 to 2.84 Å and at least 2 Al at 2.84 to 2.85 Å."}}, "hops": [{"hop": 1, "between": ["A", "D"], "largest_moves": "Br by 1.6 Å", "r2SCAN_energies_along_it_eV": [0.0, 0.12, 0.31, 0.96, 1.22, 1.19], "is_the_highest": true}], "a_sequence_of_hops_that_repeats": [1, 1], "at_the_highest_saddle": "Nearest to the guest are 3 Al at 2.24 to 2.35 Å, 5 N at 2.43 to 2.73 Å and 2 Al at 2.60 to 2.64 Å."}, "r2SCAN_as_relaxed_by_sites_in_the_supercell_eV": {"96": 0.92, "300": 1.22, "96, for the larger cell's form and saddle": 0.92}, "structures": {"about": "The cells are the host's r²SCAN ones. The atoms are those within 4.5 Å of the guest, in Å from it, as r²SCAN relaxed them. The saddle needn't lie beside the lowest form.", "space_group": "P6_3mc (186)", "conventional_cell_ang": [[3.107, 0.0, 0.0], [-1.553, 2.69, 0.0], [0.0, 0.0, 4.978]], "supercell_ang": [[0.0, 0.0, 14.935], [15.533, 0.0, 0.0], [-7.767, 13.452, 0.0]], "lowest_form": ["Br 0.00 0.00 0.00", "Al 0.00 0.00 -2.11", "N 0.00 0.00 2.26", "Al 1.56 -0.90 1.79", "Al -1.56 -0.90 1.79", "Al 0.00 1.80 1.79", "N -1.69 -0.97 -1.87", "N 1.69 -0.97 -1.87", "N 0.00 1.95 -1.87", "Al 1.55 -2.64 -0.98", "Al -1.55 -2.64 -0.98", "Al 3.06 -0.02 -0.98", "Al 1.51 2.66 -0.98", "Al -3.06 -0.02 -0.98", "Al -1.51 2.66 -0.98", "N -1.56 -2.65 0.96", "N 1.56 -2.65 0.96", "N 3.07 -0.02 0.96", "N 1.52 2.67 0.96", "N -3.07 -0.02 0.96", "N -1.52 2.67 0.96", "Al 0.00 -3.55 1.55", "Al 3.07 1.78 1.55", "Al -3.07 1.78 1.55", "N 0.00 -3.56 -1.57", "N 3.08 1.78 -1.57", "N -3.09 1.78 -1.57", "N 0.00 0.00 -4.04", "Al 0.00 0.00 4.04", "Al 1.71 -0.99 -3.69", "Al -1.71 -0.99 -3.69", "Al 0.00 1.98 -3.69", "N 1.73 -1.00 3.71", "N -1.73 -1.00 3.71", "N 0.00 2.00 3.71"], "highest_saddle": ["Br 0.00 0.00 0.00", "Al 0.32 1.17 -1.88", "Al -1.23 0.32 1.93", "Al -1.16 -1.42 -1.48", "N 0.41 1.29 2.02", "N -1.44 0.35 -2.03", "Al 1.92 -1.49 -0.92", "N -1.20 -1.56 1.72", "Al 1.94 0.26 1.78", "N 2.03 0.25 -1.76", "N 1.98 -1.56 1.05", "N 0.40 -2.44 -1.65", "Al 0.41 -2.43 1.73", "N -2.71 1.17 0.99", "Al -2.74 1.18 -0.96", "N 0.36 3.00 -1.64", "Al 0.38 3.06 1.78", "N 3.43 1.16 0.98", "Al 3.45 1.17 -0.94", "N -2.73 -2.39 -1.55", "N -1.28 0.31 3.80", "Al -1.32 0.30 -3.82", "Al -2.77 -2.43 1.71", "Al -1.17 3.85 -0.92", "Al 0.40 1.25 3.94", "N -1.16 3.87 0.99", "Al 2.05 0.23 -3.61", "N 0.40 1.21 -3.98", "N 2.06 0.21 3.68", "Al 0.37 -4.18 -0.92", "N 0.38 -4.19 0.99", "Al 0.42 -2.45 -3.53", "Al -2.72 2.96 1.59", "N -2.74 2.99 -1.53", "Al 1.90 3.85 -0.91", "Al -1.20 -1.57 3.92", "N 0.48 -2.47 3.63", "N 1.90 3.87 0.99", "N 3.48 -2.41 -1.51"]}, "notes_on_the_results": {"doubts": ["r²SCAN's barrier changed by +0.30 eV from the smaller supercell to the larger, so it may not be converged in the cell's size."]}, "warnings_in_any_run_including_those_set_aside": {"cutoff_below_recommended": "The cutoff of 420 eV is below the recommended 500 eV.", "neb_end_point": "The last end point is at least 0.749 eV higher than another geometry on the same side of the energy maximum, so the barrier from this end point is underestimated."}, "run_times": ["a first look at one charge, with several r²SCAN relaxations side by side, in our DFT code (97 atoms): 124 s on 16 vCPUs (AMD EPYC).", "a stretch of the search, which is many r²SCAN relaxations and elastic bands, in our DFT code, 3 runs (97 to 301 atoms): 509 to 3,606 s each on 16 vCPUs (AMD EPYC).", "r²SCAN single point, in our DFT code, 2 runs (97 atoms): 16 to 18 s each on 16 vCPUs (AMD EPYC).", "r²SCAN single point, at the higher cutoff and on the finer mesh, in our DFT code, 2 runs (301 atoms): 45 to 61 s each on 16 vCPUs (AMD EPYC).", "relaxations in r²SCAN and then in HSE06, in our DFT code (97 atoms): 54 s on 16 vCPUs (AMD EPYC).", "elastic bands in r²SCAN and then in HSE06, with their ends' relaxations, in our DFT code (97 atoms): 195 s on 16 vCPUs (AMD EPYC).", "HSE06 single point, in our DFT code (97 atoms): 45 s on 16 vCPUs (AMD EPYC).", "r²SCAN single points that test a closed shell against spin-polarised states, in our DFT code, 3 runs (97 to 301 atoms): 35 to 138 s each on 16 vCPUs (AMD EPYC)."]}